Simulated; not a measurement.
{"formula": "MgAl2Te4", "space_group": "I-4", "property": "Seebeck coefficient against doping and temperature", "of": {"carriers": "electrons"}, "method": {"name": "Boltzmann equation at a constant relaxation time, on HSE06's bands with spin–orbit coupling, as our own script fitted them to its levels and r²SCAN's", "program": "The DFT code and BoltzTraP2 26.3.1", "known_error": "In our only tests with gaps over 1 eV in r²SCAN, on three oxides and TiCoSb, whose gaps reach 2.2 eV, it fell short of all 14 measured coefficients, typically by a third."}, "notes": ["BoltzTraP2 interpolated the bands from 312 k-points that symmetry leaves distinct, and misses further points near the edges by about 2 meV.", "Each mass is that of one parabolic band with as many electrons and the same conductivity or Seebeck coefficient.", "The values without an axis are for grains of all orientations side by side.", "While one sign of carrier conducts, the coefficient depends on how the relaxation time changes with energy, and not on its length. The second set of values has scattering in proportion to the density of states, which in doped crystals missed measurements by more, nearly always falling short, and sometimes had the wrong sign.", "Doping only moves the Fermi level in the static crystal's bands, which is crude at 10²¹ per cm³. Phonon drag and polarons are left out, and whether the crystal can be so doped or so heated isn't calculated.", "The remaining notes are on the crystal's structure and ground state.", "The gap in r²SCAN+rVV10 is typically 20 to 30% too narrow, by our tests.", "With spin–orbit coupling a gap in r²SCAN+rVV10 is usually too narrow, so it needn't be nearer the real one than the gap without."], "caution": "Some of these results are doubtful; see the notes after them.", "values": {"net_doping_per_cm3": [1e+18, 1e+19, 1e+20, 1e+21], "seebeck_coefficient_microvolt_per_K": {"300 K": [-515, -320, -146, -55], "600 K": [-628, -430, -243, -102], "900 K": [-696, -498, -305, -139]}, "seebeck_coefficient_with_scattering_by_density_of_states_microvolt_per_K": {"300 K": [-447, -255, -95, -22], "600 K": [-551, -354, -170, -45], "900 K": [-612, -415, -224, -70]}, "seebeck_coefficient_by_axis_microvolt_per_K": {"a": {"300 K": [-522, -326, -150, -58], "600 K": [-634, -436, -248, -108], "900 K": [-704, -506, -313, -148]}, "c": {"300 K": [-505, -310, -140, -48], "600 K": [-616, -419, -232, -88], "900 K": [-680, -482, -288, -120]}}, "conductivity_over_relaxation_time_1e18_per_ohm_m_s": {"300 K": [0.052, 0.51, 5.0, 48], "600 K": [0.049, 0.49, 4.8, 47], "900 K": [0.047, 0.47, 4.7, 44]}, "conductivity_over_relaxation_time_by_axis_1e18_per_ohm_m_s": {"a": {"300 K": [0.048, 0.48, 4.8, 49], "600 K": [0.048, 0.48, 4.8, 48], "900 K": [0.047, 0.47, 4.7, 46]}, "c": {"300 K": [0.059, 0.58, 5.4, 47], "600 K": [0.052, 0.52, 5.0, 43], "900 K": [0.047, 0.47, 4.6, 39]}}, "fermi_level_above_the_conduction_band_bottom_eV": {"300 K": [-0.08, -0.02, 0.06, 0.25], "600 K": [-0.23, -0.11, 0.02, 0.24], "900 K": [-0.41, -0.23, -0.04, 0.21]}, "conductivity_mass_in_electron_masses": {"300 K": [0.55, 0.55, 0.57, 0.58], "600 K": [0.57, 0.57, 0.58, 0.61], "900 K": [0.6, 0.6, 0.6, 0.64]}, "seebeck_mass_in_electron_masses": {"300 K": [1.2, 1.2, 1.3, 1.8], "600 K": [1.4, 1.4, 1.5, 1.8], "900 K": [1.6, 1.6, 1.6, 1.8]}, "highest_power_factor_over_relaxation_time_1e10_W_per_m_K2_s": {"300 K": 15, "600 K": 48, "900 K": 85}, "doping_at_that_power_factor_per_cm3": {"300 K": 8e+20, "600 K": 1e+21, "900 K": 1e+21}, "seebeck_coefficient_at_that_power_factor_microvolt_per_K": {"300 K": -60, "600 K": -102, "900 K": -139}, "with_a_coefficient_of_at_least_100_microvolt_per_K": {"highest_power_factor_over_relaxation_time_1e10_W_per_m_K2_s": {"300 K": 12}, "doping_at_that_power_factor_per_cm3": {"300 K": 2e+20}, "seebeck_coefficient_at_that_power_factor_microvolt_per_K": {"300 K": -101}}, "gap_of_these_bands_eV": 2.66}, "structure": {"cell": {"a": 6.194, "c": 11.756}, "sites": [["Mg", "2a", 0, 0, 0], ["Al", "2b", 0, 0, 0.5], ["Al", "2c", 0, 0.5, 0.25], ["Te", "8g", 0.23, 0.2462, 0.6359]], "relaxed_in": "r²SCAN+rVV10", "starting_structure": "a calculated one, made by putting other elements into a structure from the Materials Project or the Crystallography Open Database and relaxing it with the learned potential PET-OMat"}, "ground_state": {"method": "r²SCAN+rVV10", "program": "dft", "energy_above_hull_meV_per_atom": 0, "magnetic_order": "none"}, "notes_on_the_results": {"notes": ["The bands are r²SCAN's, corrected by a fit to HSE06's own levels at 53 k-points. Near the edges the fit misses a point that is left out of it by about 4 meV, on average.", "The bands have a gap of 2.66 eV, against a gap of 2.36 eV in r²SCAN with spin–orbit coupling.", "Within 0.3 eV of their bottom, the conduction bands have minima at the zone-boundary point k = (0, 0, 1) (one valley), at a point near k = (0, 0, 0.14) (2 valleys, 0.01 eV higher), at a point near k = (0.04, 0.04, 1) (one valley, in one spin–orbit branch, 0.07 eV higher), at the zone-boundary point k = (0, 0, 1) (one valley, in one spin–orbit branch, 0.13 eV higher) and further off at other points. Here k is in the reciprocal axes of the conventional cell. Valleys with a barrier of under 15 meV between them count as one. Where the coupling parts the spins, a valley that is named for a point may lie beside it.", "The highest power factor is sought among the dopings of 10¹⁷ to 10²¹ per cm³ that give the coefficient the carriers' own sign, and leave the Fermi level within 0.5 eV of the gap. At 600 and 900 K it is still rising at one of those limits. At 300 K its coefficient is under 100 μV/K in size, so the carriers' own conduction of heat would leave a poor thermoelectric.", "The remaining notes are on the crystal's structure and ground state.", "Learned potentials relaxed some other structures of this formula and put them higher, and DFT didn't calculate them, so one may still be lower."]}, "run_times": {"this_property": ["r²SCAN single point, 2 runs (7 atoms): 8 s (4×4×4 k-mesh) and 15 s (200 k-points) on 4 vCPUs (AMD EPYC).", "r²SCAN single point with band energies, 5 runs (7 atoms, 4×4×4 k-mesh): from 10 s (bands at 15 k-points) to 19 s (bands at 56 k-points) on 4 vCPUs (AMD EPYC), summing to 69 s.", "r²SCAN+SOC single point with band energies, 5 runs (7 atoms, 4×4×4 k-mesh): from 12 s (bands at 13 k-points) to 41 s (bands at 138 k-points) on 16 vCPUs (Intel Xeon), summing to 1.8 min.", "r²SCAN+SOC single point with band energies (7 atoms, 4×4×4 k-mesh, bands at 5 k-points): 24 s on 4 vCPUs (Intel Xeon).", "Gaussian-process model of a hybrid's correction to the bands, 3 runs: 2 to 3 s each on 4 vCPUs (Intel Xeon), summing to 7 s.", "HSE06+SOC single point with band energies, 2 runs (7 atoms, 16 k-points, light settings): 2.0 min (bands at 20 k-points) and 3.2 min (bands at 28 k-points) on 16 vCPUs (Intel Xeon).", "BoltzTraP2, band interpolation and Boltzmann transport (7 atoms, 18 bands, 312 irreducible k-points): 24 s on 4 vCPUs (AMD EPYC).", "BoltzTraP2, band interpolation and search for valleys (7 atoms, 18 bands, 312 irreducible k-points): 20 s on 4 vCPUs (AMD EPYC).", "Together these used 2.0 vCPU-hours."]}}